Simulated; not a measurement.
{"formula": "Sc2MgPd4Al", "space_group": "R-3m", "property": "optical response and colour of a metal", "method": {"name": "r²SCAN", "program": "dft", "known_error": "In our tests on 21 metals, its reflectance near 633 nm missed the measured one by 4 percentage points in the median, but by 19 to 28 in copper, TiN and AuAl₂, and in an earlier test by 38 in VN."}, "notes": ["The spectrum is that of independent particles, without local fields or spin–orbit coupling. The free electrons' damping isn't calculated, but taken as 0.1 eV. The transitions between bands are smeared by 0.1 eV, and their lifetimes, which would smooth peaks and dips, are left out.", "A reflectance is a flat surface's at normal incidence, and the colour is that of its mirror reflection in daylight. They and ε are means over polarisations. The film is free-standing and has that mean ε, and the sunlight is AM1.5G. The sphere is far smaller than the wavelength, and a value for a range is a mean over photon energy.", "The lowest plasmon is taken as the first energy at which ε₁ rises through zero with an ε₂ under 2, or under 5 if that zero is sharp. The strongest peak of energy loss can lie far higher. Over 8 eV ε₁ often grazes zero, so the plasmon can be many eV wide, and another zero could have counted. Its energy hasn't been tested against measurement."], "structure": {"cell": {"a": 4.525, "c": 22.181}, "sites": [["Sc", "6c", 0, 0, 0.2495], ["Mg", "3a", 0, 0, 0], ["Pd", "6c", 0, 0, 0.1277], ["Pd", "6c", 0, 0, 0.378], ["Al", "3b", 0, 0, 0.5]], "relaxed_in": "r²SCAN", "starting_structure": "a calculated one from the Alexandria database"}, "values": {"unscreened_plasma_energy_of_free_electrons_eV": 5.76, "polarisation_of_plasmon_and_onset": "none, as they are those of the mean ε", "lowest_plasmon_eV": 12.2, "interband_onset_eV": null, "reflectance_percent": {"450 nm": 33, "550 nm": 41, "633 nm": 48, "650 nm": 54}, "permittivity_at_633_nm": {"ε1": -3.0, "ε2": 5.9}, "interband_ε2": {"0.5 eV": 57, "0.75 eV": 48, "1 eV": 26, "1.25 eV": 9.7, "1.5 eV": 4.8, "2 eV": 6.1, "3 eV": 7.7, "5 eV": 8.5}, "plasmonic_quality_−ε1/ε2_at_633_nm": 0.51, "colour_CIELAB": {"L*": 71, "a*": 4, "b*": 10, "C*": 11}, "sunlight_absorbed_by_an_opaque_piece_percent": 34, "daylight_through_a_10_nm_film_percent": 51, "width_of_hyperbolic_range_eV": 0.0, "absorption_of_a_small_sphere_in_water_um2_per_um3": {"400 to 700 nm": 30, "700 to 1350 nm": 4.2}, "mean_interband_ε2_from_800_to_2500_nm": 26}, "ground_state": {"method": "r²SCAN", "program": "dft", "energy_above_hull_meV_per_atom": 0, "magnetic_order": "none"}, "notes_on_the_results": {"notes": ["The free electrons' plasma energy is 5.76 eV (5.8 across c and 5.7 along c). The mean ε₁ first rises through zero at 2.47 eV, but with an ε₂ of 7.0 that is too damped to count as a plasmon. The lowest zero that is sharp, or has little loss, is the plasmon at 12.20 eV.", "Up to 8 eV, the mean ε₂ of the transitions between bands has local peaks of 9.8 at 3.6 eV and 11 at 5.2 eV. It is already over 1 at 0.3 eV, the lowest energy that is looked at, so no onset is given. A clear window, in which it stays under 1 just above the plasmon, is looked for only where the plasmon lies under 5 eV.", "Between 0.5 and 5 eV, a small sphere of it in water absorbs with its most prominent peak at 1.89 eV, where its cross-section for each volume is 40 μm² per μm³ and ε is −4.6 + 4.4i for the polarisation that absorbs most. The sphere's plasmon needs ε₁ near −3.5 and a small ε₂.", "From 4.26 eV to 4.34 eV, ε₁ is negative for one polarisation and positive for another, and that is the widest of several such stretches. But to count as hyperbolic it has to be larger in size than ε₂ in both, and no such range is 0.05 eV wide. Within that stretch it comes nearest at 4.30 eV, where ε is 0.26 + 9.3i across c and −0.25 + 9.1i along c."]}, "run_times": {"this_property": ["r²SCAN single point with independent-particle optics (8 atoms, 500 k-points, 125 bands, k·p interpolation between the k-points): 76 s on 4 vCPUs (AMD EPYC)."]}}